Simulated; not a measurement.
{"material": "monolayer h-BN on Sn(101)", "family": "monolayer boron nitride on conductors", "design": {"channel": "h-BN", "contact": "Sn", "face": "(101)"}, "system": "monolayer h-BN on Sn(101)", "channel": "h-BN", "contact": "Sn", "contact_structure": "white tin", "contact_face": "(101)", "method": "One unstrained sheet on a slab of the contact, relaxed in r²SCAN+rVV10 by our DFT code, with 0.1 eV of Gaussian smearing, from a structure that the learned potential PET-MAD had chosen and relaxed. The free sheet's HSE06 band edges, with spin–orbit shifts from r²SCAN in VASP, are placed by the electrostatic potential at the sheet's innermost atoms. The values are the cells' weighted mean.", "check_against_measurements": {"summary": "Against published spectra on nine clean conductors (graphite, and faces of Cu, Ni, Pt, Ir, Rh and Ru, such as those of Fernandez et al.), the hole barriers were all too low, by 0.49 eV on average. The change from one contact to another was 0.40 eV off (root mean square), against 0.93 for predicting no change, or 0.39 against 0.52 without Ni. Rh counts at the upper of its two bands, and Ru at an upper band that was read by eye from a figure of Brugger et al. (2008). With the value that they state, the change is 1.14 eV off, against 1.44. A tenth measured contact gave no result. The other properties, the metallic compounds and the layered conductors but graphite weren't compared. These figures are from single relaxations, with no second start close to the contact.", "properties": {"hole barrier": {"bar": "missed, with an error in a change of 1.14 eV if Ru counts at its source's own value, against a bar of 0.40 and 1.44 for predicting no change, though the least resolved change rests on the 0.40 eV that its upper band gives", "least_change_taken_as_resolved": "0.4 eV"}}}, "known_limit": "A grown sheet's large moiré, with its tightly and loosely bound regions, isn't represented. Free h-BN's calculated conduction edge lies at Γ and near the vacuum level, so it is probably a diffuse state outside the sheet, which a contact would move. It was shifted rigidly all the same. The barrier to the sheet's own band at K is about 0.5 eV higher.", "limits": "This is an ideal, clean and static contact to an undoped sheet, unlike a metal that is evaporated straight onto one. The free sheet's edges are moved rigidly, which leaves out the contact's screening of the gap and the mixing of their states. Barriers read from transistors can be far lower. Only pure Fe, Co and Ni have spin, and no charge density wave is looked for, though a contact's free top layer can relax into one. The sheet can shift one thin slab's work function by up to about 0.3 eV.", "definitions": "The electron barrier is the sheet's conduction edge less the Fermi level, and the hole barrier the Fermi level less its valence edge. The spacing is between the two facing planes of atoms. The work of separation parts the two without letting either relax.", "free_sheet": {"structure": "honeycomb", "lattice_A": [2.499, 2.499], "ionisation_energy_eV": 6.576, "electron_affinity_eV": 0.955}, "values": {"electron_barrier_eV": 2.738, "hole_barrier_eV": 2.883, "work_function_of_slab_underside_eV": 4.13, "vacuum_level_change_on_adding_sheet_eV": -0.37, "rigid_work_of_separation_J_per_m2": 0.277, "spacing_between_outer_planes_A": 3.55}, "cells": [{"contact_thickness": "8 planes", "contact_strains": [0.0174, -0.0171], "area_A2": 97.38, "weight": 0.5, "values": {"electron_barrier_eV": 2.783, "hole_barrier_eV": 2.838, "work_function_of_slab_underside_eV": 4.156, "vacuum_level_change_on_adding_sheet_eV": -0.35, "rigid_work_of_separation_J_per_m2": 0.275, "spacing_between_outer_planes_A": 3.555}, "largest_force_eV_per_A": 0.029, "structure_from_learned_potential": {"cell_A": [[-4.999, 4.329, 0.0], [-7.498, -12.987, 0.0], [0.0, 0.0, 26.103]], "symbols": ["B", "N", "B", "N", "B", "N", "B", "N", "B", "N", "B", "N", "B", "N", "B", "N", "B", "N", "B", "N", "B", "N", "B", "N", "B", "N", "B", "N", "B", "N", "B", "N", "B", "N", "B", "N", "Sn", "Sn", "Sn", "Sn", "Sn", "Sn", "Sn", "Sn", "Sn", "Sn", "Sn", "Sn", "Sn", "Sn", "Sn", "Sn", "Sn", "Sn", "Sn", "Sn", "Sn", "Sn", "Sn", "Sn", "Sn", "Sn", "Sn", "Sn", "Sn", "Sn", "Sn", "Sn", "Sn", "Sn", "Sn", "Sn", "Sn", "Sn", "Sn", "Sn"], "positions_A": [[-9.14, -11.661, 19.085], [-9.139, -10.218, 19.079], [-10.389, -9.496, 19.077], [-10.389, -8.053, 19.072], [-6.638, -11.659, 19.078], [-6.639, -10.217, 19.074], [-7.889, -9.497, 19.084], [-7.889, -8.053, 19.09], [-9.14, -7.331, 19.08], [-9.139, -5.888, 19.08], [-5.39, -9.495, 19.077], [-5.39, -8.052, 19.079], [-6.639, -7.331, 19.083], [-6.639, -5.888, 19.086], [-7.889, -5.168, 19.09], [-7.89, -3.724, 19.099], [-4.141, -7.33, 19.091], [-4.14, -5.888, 19.09], [-5.39, -5.167, 19.092], [-5.39, -3.723, 19.1], [-6.64, -3.003, 19.102], [-6.639, -1.56, 19.102], [-2.89, -5.167, 19.097], [-2.89, -3.724, 19.099], [-4.14, -3.001, 19.101], [-4.14, -1.559, 19.098], [-5.39, -0.838, 19.103], [-5.389, 0.606, 19.102], [-1.641, -3.003, 19.099], [-1.641, -1.56, 19.092], [-2.891, -0.838, 19.092], [-2.89, 0.605, 19.086], [-4.139, 1.328, 19.091], [-4.139, 2.77, 19.082], [-0.39, -0.839, 19.09], [-0.39, 0.605, 19.09], [-4.648, 0.12, 15.571], [-0.148, 0.122, 15.568], [-8.642, -4.203, 15.562], [-4.146, -4.206, 15.555], [-8.148, -8.534, 15.562], [-5.891, -6.596, 15.286], [-6.39, -2.265, 15.275], [-2.396, 2.06, 15.283], [-10.393, -6.594, 15.291], [-1.894, -2.266, 15.272], [-3.366, -0.98, 12.921], [-11.364, -9.638, 12.921], [-7.365, -5.309, 12.921], [-7.865, -0.98, 12.921], [-6.865, -9.638, 12.921], [-4.582, -7.719, 12.641], [-5.082, -3.39, 12.641], [-8.581, -12.048, 12.641], [-9.081, -7.719, 12.641], [-5.582, 0.939, 12.641], [-2.232, -1.96, 10.002], [-10.231, -10.618, 10.002], [-6.232, -6.289, 10.002], [-6.732, -1.96, 10.002], [-10.73, -6.289, 10.002], [-8.448, -4.37, 9.669], [-3.949, -4.37, 9.669], [-12.447, -8.699, 9.669], [-7.948, -8.699, 9.669], [-4.449, -0.041, 9.669], [-6.098, 1.389, 7.359], [-9.097, -11.598, 7.359], [-5.098, -7.269, 7.359], [-5.598, -2.94, 7.359], [-9.597, -7.269, 7.359], [-7.314, -5.35, 7.0], [-7.814, -1.021, 7.0], [-11.314, -9.679, 7.0], [-6.815, -9.679, 7.0], [-3.315, -1.021, 7.0]]}, "structure_after_dft": {"cell_A": [[-4.999, 4.329, 0.0], [-7.498, -12.987, 0.0], [0.0, 0.0, 26.103]], "symbols": ["B", "N", "B", "N", "B", "N", "B", "N", "B", "N", "B", "N", "B", "N", "B", "N", "B", "N", "B", "N", "B", "N", "B", "N", "B", "N", "B", "N", "B", "N", "B", "N", "B", "N", "B", "N", "Sn", "Sn", "Sn", "Sn", "Sn", "Sn", "Sn", "Sn", "Sn", "Sn", "Sn", "Sn", "Sn", "Sn", "Sn", "Sn", "Sn", "Sn", "Sn", "Sn", "Sn", "Sn", "Sn", "Sn", "Sn", "Sn", "Sn", "Sn", "Sn", "Sn", "Sn", "Sn", "Sn", "Sn", "Sn", "Sn", "Sn", "Sn", "Sn", "Sn"], "positions_A": [[-9.138, -11.666, 19.109], [-9.138, -10.223, 19.111], [-10.387, -9.501, 19.102], [-10.387, -8.059, 19.103], [-6.638, -11.666, 19.102], [-6.638, -10.223, 19.1], [-7.888, -9.502, 19.105], [-7.888, -8.059, 19.115], [-9.138, -7.337, 19.104], [-9.138, -5.894, 19.108], [-5.388, -9.501, 19.099], [-5.388, -8.059, 19.107], [-6.637, -7.337, 19.104], [-6.638, -5.894, 19.105], [-7.888, -5.173, 19.108], [-7.888, -3.73, 19.12], [-4.139, -7.337, 19.108], [-4.138, -5.894, 19.112], [-5.388, -5.172, 19.108], [-5.388, -3.73, 19.121], [-6.638, -3.008, 19.114], [-6.638, -1.565, 19.117], [-2.888, -5.173, 19.114], [-2.889, -3.73, 19.12], [-4.139, -3.008, 19.113], [-4.138, -1.565, 19.113], [-5.388, -0.844, 19.114], [-5.388, 0.6, 19.124], [-1.639, -3.008, 19.115], [-1.639, -1.565, 19.113], [-2.889, -0.843, 19.108], [-2.889, 0.6, 19.112], [-4.138, 1.322, 19.11], [-4.139, 2.764, 19.106], [-0.39, -0.844, 19.108], [-0.389, 0.6, 19.116], [-4.592, 0.122, 15.557], [-0.088, 0.118, 15.554], [-8.589, -4.203, 15.556], [-4.092, -4.202, 15.555], [-8.087, -8.534, 15.554], [-5.821, -6.616, 15.251], [-6.323, -2.284, 15.25], [-2.312, 2.036, 15.25], [-10.318, -6.62, 15.255], [-1.816, -2.288, 15.246], [-3.366, -0.98, 12.916], [-11.364, -9.638, 12.916], [-7.365, -5.309, 12.916], [-7.865, -0.98, 12.916], [-6.865, -9.638, 12.916], [-4.582, -7.719, 12.595], [-5.082, -3.39, 12.595], [-8.581, -12.048, 12.595], [-9.081, -7.719, 12.595], [-5.582, 0.939, 12.595], [-2.232, -1.96, 9.997], [-10.231, -10.618, 9.997], [-6.232, -6.289, 9.997], [-6.732, -1.96, 9.997], [-10.73, -6.289, 9.997], [-8.448, -4.37, 9.646], [-3.949, -4.37, 9.646], [-12.447, -8.699, 9.646], [-7.948, -8.699, 9.646], [-4.449, -0.041, 9.646], [-6.098, 1.389, 7.337], [-9.097, -11.598, 7.337], [-5.098, -7.269, 7.337], [-5.598, -2.94, 7.337], [-9.597, -7.269, 7.337], [-7.314, -5.35, 6.994], [-7.814, -1.021, 6.994], [-11.314, -9.679, 6.994], [-6.815, -9.679, 6.994], [-3.315, -1.021, 6.994]]}}, {"contact_thickness": "10 planes", "contact_strains": [0.0174, -0.0171], "area_A2": 97.38, "weight": 0.5, "values": {"electron_barrier_eV": 2.693, "hole_barrier_eV": 2.928, "work_function_of_slab_underside_eV": 4.105, "vacuum_level_change_on_adding_sheet_eV": -0.39, "rigid_work_of_separation_J_per_m2": 0.279, "spacing_between_outer_planes_A": 3.545}, "largest_force_eV_per_A": 0.038, "structure_from_learned_potential": {"cell_A": [[-4.999, 4.329, 0.0], [-7.498, -12.987, 0.0], [0.0, 0.0, 28.875]], "symbols": ["B", "N", "B", "N", "B", "N", "B", "N", "B", "N", "B", "N", "B", "N", "B", "N", "B", "N", "B", "N", "B", "N", "B", "N", "B", "N", "B", "N", "B", "N", "B", "N", "B", "N", "B", "N", "Sn", "Sn", "Sn", "Sn", "Sn", "Sn", "Sn", "Sn", "Sn", "Sn", "Sn", "Sn", "Sn", "Sn", "Sn", "Sn", "Sn", "Sn", "Sn", "Sn", "Sn", "Sn", "Sn", "Sn", "Sn", "Sn", "Sn", "Sn", "Sn", "Sn", "Sn", "Sn", "Sn", "Sn", "Sn", "Sn", "Sn", "Sn", "Sn", "Sn", "Sn", "Sn", "Sn", "Sn", "Sn", "Sn", "Sn", "Sn", "Sn", "Sn"], "positions_A": [[-9.119, -11.734, 21.858], [-9.119, -10.291, 21.853], [-10.368, -9.569, 21.852], [-10.368, -8.126, 21.846], [-6.617, -11.733, 21.851], [-6.618, -10.291, 21.846], [-7.868, -9.571, 21.854], [-7.869, -8.127, 21.855], [-9.12, -7.404, 21.851], [-9.119, -5.962, 21.85], [-5.369, -9.569, 21.847], [-5.369, -8.126, 21.847], [-6.619, -7.405, 21.851], [-6.619, -5.962, 21.855], [-7.869, -5.242, 21.859], [-7.87, -3.798, 21.866], [-4.121, -7.403, 21.861], [-4.12, -5.961, 21.862], [-5.37, -5.24, 21.862], [-5.369, -3.796, 21.869], [-6.62, -3.077, 21.87], [-6.619, -1.633, 21.874], [-2.87, -5.241, 21.87], [-2.87, -3.798, 21.872], [-4.12, -3.074, 21.874], [-4.12, -1.632, 21.872], [-5.37, -0.912, 21.875], [-5.369, 0.532, 21.873], [-1.621, -3.077, 21.872], [-1.62, -1.634, 21.866], [-2.87, -0.912, 21.865], [-2.87, 0.531, 21.86], [-4.118, 1.255, 21.867], [-4.119, 2.697, 21.86], [-0.37, -0.913, 21.865], [-0.37, 0.532, 21.86], [-4.594, 0.074, 18.375], [-0.095, 0.074, 18.374], [-8.591, -4.249, 18.365], [-4.094, -4.25, 18.36], [-8.101, -8.574, 18.364], [-5.844, -6.64, 18.058], [-6.341, -2.307, 18.046], [-2.345, 2.017, 18.054], [-10.352, -6.633, 18.064], [-1.842, -2.311, 18.042], [-3.366, -0.98, 15.751], [-11.364, -9.638, 15.751], [-7.365, -5.309, 15.751], [-7.865, -0.98, 15.751], [-6.865, -9.638, 15.751], [-4.582, -7.719, 15.356], [-5.082, -3.39, 15.356], [-8.581, -12.048, 15.356], [-9.081, -7.719, 15.356], [-5.582, 0.939, 15.356], [-2.232, -1.96, 12.978], [-10.231, -10.618, 12.978], [-6.232, -6.289, 12.978], [-6.732, -1.96, 12.978], [-10.73, -6.289, 12.978], [-8.448, -4.37, 12.458], [-3.949, -4.37, 12.458], [-12.447, -8.699, 12.458], [-7.948, -8.699, 12.458], [-4.449, -0.041, 12.458], [-6.098, 1.389, 10.138], [-9.097, -11.598, 10.138], [-5.098, -7.269, 10.138], [-5.598, -2.94, 10.138], [-9.597, -7.269, 10.138], [-7.314, -5.35, 9.671], [-7.814, -1.021, 9.671], [-11.314, -9.679, 9.671], [-6.815, -9.679, 9.671], [-3.315, -1.021, 9.671], [-4.965, 0.41, 7.458], [-7.964, -12.578, 7.458], [-8.964, -3.92, 7.458], [-4.465, -3.92, 7.458], [-8.464, -8.249, 7.458], [-6.181, -6.33, 7.0], [-6.681, -2.001, 7.0], [-10.18, -10.659, 7.0], [-10.68, -6.33, 7.0], [-2.182, -2.001, 7.0]]}, "structure_after_dft": {"cell_A": [[-4.999, 4.329, 0.0], [-7.498, -12.987, 0.0], [0.0, 0.0, 28.875]], "symbols": ["B", "N", "B", "N", "B", "N", "B", "N", "B", "N", "B", "N", "B", "N", "B", "N", "B", "N", "B", "N", "B", "N", "B", "N", "B", "N", "B", "N", "B", "N", "B", "N", "B", "N", "B", "N", "Sn", "Sn", "Sn", "Sn", "Sn", "Sn", "Sn", "Sn", "Sn", "Sn", "Sn", "Sn", "Sn", "Sn", "Sn", "Sn", "Sn", "Sn", "Sn", "Sn", "Sn", "Sn", "Sn", "Sn", "Sn", "Sn", "Sn", "Sn", "Sn", "Sn", "Sn", "Sn", "Sn", "Sn", "Sn", "Sn", "Sn", "Sn", "Sn", "Sn", "Sn", "Sn", "Sn", "Sn", "Sn", "Sn", "Sn", "Sn", "Sn", "Sn"], "positions_A": [[-9.117, -11.739, 21.857], [-9.117, -10.297, 21.86], [-10.366, -9.575, 21.852], [-10.366, -8.132, 21.854], [-6.617, -11.739, 21.854], [-6.617, -10.297, 21.856], [-7.867, -9.576, 21.857], [-7.867, -8.132, 21.866], [-9.117, -7.41, 21.857], [-9.117, -5.968, 21.861], [-5.368, -9.575, 21.854], [-5.368, -8.132, 21.858], [-6.617, -7.41, 21.858], [-6.617, -5.968, 21.861], [-7.867, -5.246, 21.861], [-7.867, -3.803, 21.871], [-4.118, -7.41, 21.86], [-4.118, -5.968, 21.864], [-5.368, -5.246, 21.859], [-5.368, -3.803, 21.866], [-6.617, -3.081, 21.863], [-6.617, -1.639, 21.865], [-2.868, -5.246, 21.862], [-2.868, -3.803, 21.868], [-4.118, -3.081, 21.86], [-4.118, -1.638, 21.86], [-5.368, -0.917, 21.86], [-5.368, 0.526, 21.867], [-1.619, -3.081, 21.862], [-1.618, -1.639, 21.862], [-2.868, -0.917, 21.856], [-2.868, 0.526, 21.859], [-4.117, 1.248, 21.856], [-4.118, 2.691, 21.855], [-0.369, -0.918, 21.857], [-0.369, 0.526, 21.864], [-4.626, 0.124, 18.318], [-0.128, 0.126, 18.313], [-8.623, -4.202, 18.316], [-4.125, -4.205, 18.318], [-8.123, -8.53, 18.312], [-5.849, -6.617, 18.003], [-6.348, -2.287, 18.002], [-2.349, 2.043, 18.006], [-10.349, -6.617, 18.006], [-1.849, -2.287, 18.003], [-3.366, -0.98, 15.758], [-11.364, -9.638, 15.758], [-7.365, -5.309, 15.758], [-7.865, -0.98, 15.758], [-6.865, -9.638, 15.758], [-4.582, -7.719, 15.289], [-5.082, -3.39, 15.289], [-8.581, -12.048, 15.289], [-9.081, -7.719, 15.289], [-5.582, 0.939, 15.289], [-2.232, -1.96, 12.967], [-10.231, -10.618, 12.967], [-6.232, -6.289, 12.967], [-6.732, -1.96, 12.967], [-10.73, -6.289, 12.967], [-8.448, -4.37, 12.478], [-3.949, -4.37, 12.478], [-12.447, -8.699, 12.478], [-7.948, -8.699, 12.478], [-4.449, -0.041, 12.478], [-6.098, 1.389, 10.189], [-9.097, -11.598, 10.189], [-5.098, -7.269, 10.189], [-5.598, -2.94, 10.189], [-9.597, -7.269, 10.189], [-7.314, -5.35, 9.66], [-7.814, -1.021, 9.66], [-11.314, -9.679, 9.66], [-6.815, -9.679, 9.66], [-3.315, -1.021, 9.66], [-4.965, 0.41, 7.51], [-7.964, -12.578, 7.51], [-8.964, -3.92, 7.51], [-4.465, -3.92, 7.51], [-8.464, -8.249, 7.51], [-6.181, -6.33, 7.054], [-6.681, -2.001, 7.054], [-10.18, -10.659, 7.054], [-10.68, -6.33, 7.054], [-2.182, -2.001, 7.054]]}}], "notes_on_the_results": {"notes": ["in the first cell, a second start, pressed to 2.2 Å from the contact, found no lower minimum close to it", "in the second cell, a second start, pressed to 2.2 Å from the contact, found no lower minimum close to it"]}, "run_times": ["starting structure from the learned potential PET-MAD, 2 runs (76 to 86 atoms): 43 to 55 s each on 16 vCPUs (AMD EPYC, Intel Xeon).", "r²SCAN+rVV10 relaxation in our DFT code, 4 runs (76 to 86 atoms): 140 to 1,425 s each on 16 vCPUs (AMD EPYC).", "r²SCAN+rVV10 single point in our DFT code, 2 runs (76 to 86 atoms): 88 to 113 s each on 60 vCPUs (AMD EPYC).", "r²SCAN+rVV10 single points on the whole and its two parts in our DFT code, 2 runs (76 to 86 atoms): 161 to 216 s each on 16 vCPUs (AMD EPYC)."]}